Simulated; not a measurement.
{"formula": "BiCl2F", "space_group": "Immm", "property": "refractive index and optical absorption", "method": {"name": "r²SCAN+rVV10 by independent particles, moved to HSE06's gap, without excitons, local fields, phonons or spin–orbit coupling", "program": "dft", "known_error": "In our tests on 54 crystals with direct gaps over 1.2 eV, it missed the refractive index measured below the gap by 3% on average, while Abbe numbers were about a quarter too high, and absorption near the edge was often only half the measured."}, "notes": ["Local fields would lower the index and the absorption most for light polarised perpendicular to its layers. In our tests on four layered semiconductors, that index less the one within the layers was 0.2 to 0.6 too high, so a large birefringence may be half the real one, and a small one many times too small or of the wrong sign. If p, d or f levels of Bi form a band edge, spin–orbit coupling mixes them, which can brighten a weak or forbidden transition, though not one that parity forbids, and can shrink the spread between polarisations.", "The onsets share the error of HSE06's gap. In our tests on 56 compounds of Tl, Pb or Bi, HSE06 without spin–orbit coupling missed the measured gap by 0.5 eV on average, and was usually too wide.", "Coordinates of k are in the reciprocal axes of the conventional cell.", "The remaining notes are on the crystal's structure and ground state.", "Without spin–orbit coupling, the gap in r²SCAN+rVV10 of a compound of Pb, Bi or Po can be far wider than the real one, as it is in PbTe and Bi₂Te₃.", "With spin–orbit coupling a gap in r²SCAN+rVV10 is usually too narrow, so it needn't be nearer the real one than the gap without."], "caution": "Some of these results are doubtful; see the notes after them.", "values": {"refractive_index_at_long_wavelengths": 2.03, "electronic_permittivity": 4.11, "refractive_index_at_589_nm": 2.1, "refractive_index_at_589_nm_by_polarisation": {"along a": 2.29, "along b": 1.86, "along c": 2.14}, "birefringence_at_long_wavelengths": 0.384, "birefringence_at_589_nm": 0.435, "abbe_number": 19, "onset_of_direct_absorption_at_1_per_μm_eV": 4.07, "onset_above_band_gap_eV": 0.41, "onset_of_direct_absorption_at_10_per_μm_eV": 4.32, "direct_absorption_at_589_nm_per_μm": 0, "efficiency_of_an_ideal_solar_cell_0.5_μm_thick_by_direct_absorption_percent": 0.0}, "structure": {"cell": {"a": 4.105, "b": 4.506, "c": 10.927}, "sites": [["Bi", "2a", 0, 0, 0], ["Cl", "4j", 0.5, 0, 0.1659], ["F", "2d", 0.5, 0, 0.5]], "relaxed_in": "r²SCAN+rVV10", "starting_structure": "a calculated one from the Alexandria database"}, "ground_state": {"method": "r²SCAN+rVV10", "program": "dft", "energy_above_hull_meV_per_atom": 67, "magnetic_order": "none"}, "notes_on_the_results": {"notes": ["Every transition is moved up by 0.64 eV, which makes the least direct gap 4.05 eV, as in HSE06. The band gap in HSE06 is 3.66 eV, and without phonons nothing is absorbed between the two.", "The transition across r²SCAN+rVV10's least direct gap, at the zone-boundary point k = (0, 0.5, 0.5), is weak: its Kane energy 2|p|²/m is 0.98 eV, as a mean over polarisations (0.00 along a, 0.00 along b and 2.9 along c). The first transition at that point whose mean Kane energy is 1 eV or more lies 1.05 eV higher.", "Some polarisation reaches 1 per μm at 4.05 eV, and at 4.21 eV all of them do, a spread of 0.16 eV. By axis, it is first reached at 4.21 eV along a, 4.19 eV along b and 4.05 eV along c.", "Up to 11 eV, the mean ε₂, smoothed by 0.1 eV, has peaks of 9.3 at 5.7 eV and 5.7 at 7.5 eV.", "Spin–orbit coupling, which is left out, narrows the least direct gap by 0.90 eV, and may move the onsets by as much. A solar cell's efficiency could be far from this one.", "The remaining notes are on the crystal's structure and ground state.", "The crystal's relaxation moved far from the starting structure."]}, "run_times": {"this_property": ["HSE06 single point with band energies (4 atoms, 48 k-points, bands at 5 k-points): 13 s on 16 vCPUs (Intel Xeon).", "r²SCAN+rVV10 single point with independent-particle optics (4 atoms, 160 k-points, 80-point k-mesh for the optics, 38 bands, k·p interpolation between the k-points): 26 s on 4 vCPUs (Intel Xeon).", "r²SCAN+rVV10 single point with independent-particle optics (4 atoms, 160 k-points, 1 k-point for the optics, 9 empty bands): 13 s on 4 vCPUs (Intel Xeon).", "Together these used 6.1 vCPU-minutes."]}}